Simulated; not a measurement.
{"material": "ZnS with Cd on 33.3% of the cation sites, stress-free", "wanted": "its permittivity, stiffness and piezoelectric constants", "series": ["ZnS with 16 X on cation sites, in a cell of 48 formula units, stress-free: the element X changes", "ZnS with n Cd on cation sites, in a cell of 48 formula units, stress-free: the number n changes"], "method": "Plane-wave PAW DFT in our DFT code, at 0 K, in a neutral periodic cell of 48 formula units, Zn32Cd16S48, with a smooth cutoff centred at 570 eV (510 in HSE06). Structures were searched with the learned potential PET-MAD, and relaxed on the forces of r²SCAN+rVV10. The cations are in one fixed quasi-random arrangement. The cell's a and c are relaxed, and it keeps its hexagonal shape. Values in r²SCAN, PBEsol, LDA and HSE06 are each relaxed again in that functional, on its own lattice. Gaps are between the last filled and the first empty level on four k-points that include Γ, after a search for lower electronic states. Optical permittivities and Born charges are by perturbation theory, on k-points that our DFT code refines. The ions' harmonic response, the stiffness and the Berry phases are by finite differences on a shifted 2×2×2 k-mesh, and in HSE06 on those four points.", "definitions": "Permittivities are relative and at fixed strain, stiffnesses are at fixed field, and piezoelectric constants are the proper ones. All are those of one domain, with no part from moving walls, hopping defects or a change of phase. Axis 3 is c, from a cation to the anion that it bonds along c, and the tensors are averaged about it. d33f = e33/C33 and e31f = e31 − e33·C13/C33 are a clamped film's, kt² = e33²/(e33² + ε₀·ε33·C33), and the sound speed is the longitudinal one at open circuit. The effective polar frequency is that at which one vibration with all the Born charges' strength would give the ions' part of the permittivity. The shifts are means along axis 3, for a field or a strain along it, and linearity is tested only there. Coordinations are Hoppe's effective ones.", "known_errors": ["Mean errors of r²SCAN+rVV10 against measurements at room temperature, with marks that were set beforehand: undoped wurtzites' stiffness, 5% on 15 values (mark 10%); undoped wurtzites' piezoelectric constants, 17% on 6 values (mark 20%); undoped wurtzites' static permittivity, 8% on 5 values (mark 15%); d33 in wurtzite alloys other than AlScN, 57% on 4 values (mark 30%), which misses; their gain in d33, 37% on 6 changes with doping (mark 50%); wurtzites' optical permittivity, 12% on 11 values (mark 10%) and 37% on 5 changes with doping (mark 50%), which misses.", "Most alloys' measured values are films' or resonators', and laboratories differ by up to about half, so that error may not all be the method's. Strained films, GaN's piezoelectric constants and hosts other than AlN, GaN and ZnO weren't checked against measurements.", "Against denser k-meshes, in three alloys, the semilocal permittivities, stiffnesses and e33 moved by 0.2% at most, and the shears' e by under 2%.", "In 8 polar cells VASP, along our DFT code's patterns of shifts, differed on average by 12.6% in the ions' part of ε33, 1.2% in e33 and 0.3% in C33.", "In 12 nitride alloys, the standard deviation between two or three quasi-random arrangements was 0 to 8% in e33, 1 to 12% in d33f and 0 to 5% in ε33."], "phases": {"wurtzite": {"static_permittivity_33": {"r²SCAN+rVV10": 8.97, "r²SCAN": 9.12, "PBEsol": 9.62, "LDA": 9.4, "HSE06": 8.91}, "static_permittivity_11": {"r²SCAN+rVV10": 8.47, "r²SCAN": 8.58, "PBEsol": 9.06, "LDA": 8.88, "HSE06": 8.37}, "optical_permittivity_33": {"r²SCAN+rVV10": 5.55, "r²SCAN": 5.49, "PBEsol": 6.22, "LDA": 6.34, "HSE06": 5.19}, "optical_permittivity_11": {"r²SCAN+rVV10": 5.44, "r²SCAN": 5.39, "PBEsol": 6.09, "LDA": 6.21, "HSE06": 5.1}, "e33_C_per_m2": {"r²SCAN+rVV10": 0.33, "r²SCAN": 0.28, "PBEsol": 0.27, "LDA": 0.3, "HSE06": 0.25}, "e31_C_per_m2": {"r²SCAN+rVV10": -0.22, "r²SCAN": -0.19, "PBEsol": -0.19, "LDA": -0.21, "HSE06": -0.16}, "e15_C_per_m2": {"r²SCAN+rVV10": -0.17, "r²SCAN": -0.15, "PBEsol": -0.13, "LDA": -0.14, "HSE06": -0.12}, "d33_pm_per_V": {"r²SCAN+rVV10": 4.5, "r²SCAN": 3.8, "PBEsol": 3.8, "LDA": 3.8, "HSE06": 3.4}, "d31_pm_per_V": {"r²SCAN+rVV10": -2.6, "r²SCAN": -2.2, "PBEsol": -2.2, "LDA": -2.2, "HSE06": -1.9}, "d15_pm_per_V": {"r²SCAN+rVV10": -7.6, "r²SCAN": -6.3, "PBEsol": -5.8, "LDA": -6.0, "HSE06": -5.2}, "d33f_pm_per_V": {"r²SCAN+rVV10": 2.58, "r²SCAN": 2.22, "PBEsol": 2.15, "LDA": 2.14, "HSE06": 2.03}, "e31f_C_per_m2": {"r²SCAN+rVV10": -0.34, "r²SCAN": -0.29, "PBEsol": -0.29, "LDA": -0.32, "HSE06": -0.25}, "thickness_coupling_kt2_percent": {"r²SCAN+rVV10": 1.1, "r²SCAN": 0.8, "PBEsol": 0.7, "LDA": 0.8, "HSE06": 0.6}, "C33_GPa": {"r²SCAN+rVV10": 129, "r²SCAN": 126, "PBEsol": 127, "LDA": 139, "HSE06": 122}, "C11_GPa": {"r²SCAN+rVV10": 110, "r²SCAN": 109, "PBEsol": 109, "LDA": 118, "HSE06": 107}, "C12_GPa": {"r²SCAN+rVV10": 59, "r²SCAN": 56, "PBEsol": 56, "LDA": 62, "HSE06": 53}, "C13_GPa": {"r²SCAN+rVV10": 49, "r²SCAN": 46, "PBEsol": 46, "LDA": 52, "HSE06": 43}, "C44_GPa": {"r²SCAN+rVV10": 22, "r²SCAN": 23, "PBEsol": 23, "LDA": 24, "HSE06": 24}, "sound_speed_along_c_km_per_s": {"r²SCAN+rVV10": 5.42, "r²SCAN": 5.38, "PBEsol": 5.33, "LDA": 5.49, "HSE06": 5.33}, "gap_eV": {"r²SCAN+rVV10": 2.24, "r²SCAN": 2.25, "PBEsol": 1.67, "LDA": 1.66, "HSE06": 2.83}, "lattice_constants_A": {"r²SCAN+rVV10": [3.905, 6.392], "r²SCAN": [3.922, 6.418], "PBEsol": [3.892, 6.373], "LDA": [3.847, 6.306], "HSE06": [3.943, 6.441]}, "what_explains_them_in_r²SCAN+rVV10": {"c_over_a": 1.637, "mean_u": 0.3747, "least_and_most_buckling_of_a_column_A": [0.67, 0.88], "volume_per_cation_site_A3": 42.2, "density_g_per_cm3": 4.451, "by_element": {"Zn": {"coordination": 4.0, "bond_A": 2.339, "bader_charge_e": 0.97, "born_charge_11_33_e": [1.97, 2.06], "shift_against_S_pm_per_MV_per_cm": 0.34, "shift_against_S_pm_per_percent_of_strain": 0.94}, "Cd": {"coordination": 4.0, "bond_A": 2.512, "bader_charge_e": 0.93, "born_charge_11_33_e": [2.07, 2.17], "shift_against_S_pm_per_MV_per_cm": 0.45, "shift_against_S_pm_per_percent_of_strain": 1.96}, "S": {"coordination": 3.9, "bond_A": 2.382, "bader_charge_e": -0.96, "born_charge_11_33_e": [-2.0, -2.1]}}, "effective_polar_frequency_11_33_per_cm": [261, 257], "ions'_part_of_the_permittivity_33": {"linear": 3.42, "between fields of ±1 MV/cm": 3.42}, "with_the_ions_clamped": {"e33_C_per_m2": -0.7, "C33_GPa": 167}, "ions'_part_of_e33_C_per_m2": {"linear": 1.03, "between strains of ±0.5%": 1.03}}}}, "changes": {"from": "ZnS, stress-free", "the wurtzite phase's static permittivity along c": {"r²SCAN+rVV10": 0.34, "r²SCAN": 0.36, "PBEsol": 0.42, "LDA": 0.41, "HSE06": 0.3, "methods_agree_on_the_sign": "yes"}, "the wurtzite phase's e33, in C/m²": {"r²SCAN+rVV10": 0.12, "r²SCAN": 0.12, "PBEsol": 0.1, "LDA": 0.11, "HSE06": 0.09, "methods_agree_on_the_sign": "yes"}, "the wurtzite phase's d33 with its plane clamped, in pm/V": {"r²SCAN+rVV10": 1.23, "r²SCAN": 1.16, "PBEsol": 1.02, "LDA": 0.97, "HSE06": 0.95, "methods_agree_on_the_sign": "yes"}, "the wurtzite phase's thickness coupling kt², in %": {"r²SCAN+rVV10": 0.7, "r²SCAN": 0.6, "PBEsol": 0.5, "LDA": 0.5, "HSE06": 0.4, "methods_agree_on_the_sign": "yes"}, "the wurtzite phase's C33, in GPa": {"r²SCAN+rVV10": -26, "r²SCAN": -26, "PBEsol": -23, "LDA": -25, "HSE06": -21, "methods_agree_on_the_sign": "yes"}}, "r²SCAN+rVV10_structure_of_the_wurtzite_phase": {"cell_A": [[11.714, 0.0, 0.0], [0.0, 13.526, 0.0], [0.0, 0.0, 12.785]], "fractional_positions": {"Zn": "0.9976 0.0088 0.9990; 0.1635 0.2468 0.0000; 0.9973 0.1621 0.2487; 0.9940 0.0067 0.5002; 0.1576 0.2504 0.5003; 0.9952 0.1673 0.7502; 0.1596 0.4131 0.7515; 0.9966 0.6725 0.2587; 0.1606 0.9240 0.2506; 0.9930 0.4975 0.5081; 0.9940 0.6667 0.7434; 0.1581 0.9201 0.7499; 0.3313 0.1668 0.2551; 0.5049 0.4109 0.2500; 0.5075 0.2499 0.4931; 0.3339 0.4962 0.0020; 0.5034 0.7454 0.9953; 0.5042 0.9201 0.2548; 0.5100 0.7520 0.5038; 0.5061 0.9147 0.7457; 0.8321 0.2466 0.9958; 0.6709 0.1641 0.2553; 0.6725 0.9995 0.5002; 0.8333 0.2477 0.5024; 0.6729 0.1633 0.7428; 0.8329 0.4144 0.7477; 0.6654 0.4999 0.9960; 0.8365 0.9218 0.2563; 0.6722 0.5006 0.5031; 0.8325 0.7520 0.5028; 0.6730 0.6692 0.7479; 0.8368 0.9199 0.7434", "Cd": "0.1630 0.4111 0.2490; 0.9972 0.4924 0.9942; 0.1608 0.7540 0.0031; 0.1619 0.7538 0.4979; 0.3355 0.9964 0.0063; 0.5039 0.2522 0.0070; 0.3367 0.0035 0.4961; 0.3306 0.1648 0.7445; 0.5048 0.4143 0.7462; 0.3377 0.6688 0.2456; 0.3358 0.4956 0.4964; 0.3332 0.6701 0.7536; 0.6677 0.9983 0.0016; 0.8328 0.4122 0.2525; 0.8324 0.7537 0.9994; 0.6665 0.6676 0.2521", "S": "0.9970 0.0011 0.1836; 0.1640 0.2358 0.1835; 0.9956 0.1683 0.4336; 0.1517 0.4137 0.4448; 0.9988 0.0055 0.6835; 0.1525 0.2524 0.6832; 0.9987 0.1710 0.9344; 0.1769 0.4082 0.9355; 0.9979 0.5141 0.1891; 0.1561 0.7587 0.2002; 0.9870 0.6591 0.4405; 0.1531 0.9285 0.4317; 0.9973 0.4996 0.6916; 0.1540 0.7566 0.6946; 0.9978 0.6632 0.9233; 0.1547 0.9265 0.9319; 0.3346 0.0001 0.2042; 0.5024 0.2439 0.2031; 0.3312 0.1828 0.4380; 0.5165 0.4134 0.4337; 0.3329 0.9851 0.6926; 0.5118 0.2413 0.6753; 0.3268 0.1705 0.9407; 0.4997 0.4251 0.9412; 0.3435 0.4912 0.1852; 0.5041 0.7654 0.1765; 0.3466 0.6745 0.4429; 0.5142 0.9130 0.4368; 0.3209 0.4937 0.6919; 0.5123 0.7522 0.6854; 0.3383 0.6612 0.9508; 0.5012 0.9047 0.9276; 0.6694 0.0007 0.1984; 0.8330 0.2382 0.1805; 0.6716 0.1637 0.4385; 0.8324 0.4127 0.4491; 0.6694 0.9988 0.6844; 0.8340 0.2499 0.6857; 0.6732 0.1691 0.9253; 0.8195 0.4082 0.9314; 0.6589 0.4954 0.1783; 0.8417 0.7602 0.1954; 0.6702 0.6653 0.4482; 0.8357 0.9167 0.4402; 0.6788 0.5067 0.6848; 0.8338 0.7546 0.6863; 0.6614 0.6611 0.9313; 0.8450 0.9248 0.9254"}}, "run_times": ["one phase's search with PET-MAD, and its r²SCAN+rVV10 relaxations in our DFT code, 2 runs (96 atoms): 131 to 149 s each on 8 vCPUs (AMD EPYC, Intel Xeon).", "r²SCAN+rVV10 relaxations and responses to fields and strains, for 1 phase, in our DFT code (96 atoms): 8,255 s on 16 vCPUs (AMD EPYC).", "the phases relaxed again in r²SCAN, in our DFT code, with steps from PET-MAD (96 atoms): 111 s on 8 vCPUs (Intel Xeon).", "r²SCAN relaxations and responses to fields and strains, for 1 phase, in our DFT code (96 atoms): 4,477 s on 16 vCPUs (AMD EPYC).", "the phases relaxed again in PBEsol, in our DFT code, with steps from PET-MAD (96 atoms): 85 s on 8 vCPUs (Intel Xeon).", "PBEsol relaxations and responses to fields and strains, for 1 phase, in our DFT code (96 atoms): 3,408 s on 16 vCPUs (AMD EPYC).", "the phases relaxed again in LDA, in our DFT code, with steps from PET-MAD (96 atoms): 148 s on 8 vCPUs (Intel Xeon).", "LDA relaxations and responses to fields and strains, for 1 phase, in our DFT code (96 atoms): 4,271 s on 16 vCPUs (AMD EPYC).", "HSE06 relaxations and responses to fields and strains, for 1 phase, in our DFT code (96 atoms): 381 s on one H100."]}